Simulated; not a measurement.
{"material": "amorphous SiO₂/largely crystalline HfO₂ with an oxide layer of 50% Ba and 50% V", "family": "dipole layers between amorphous silica and largely crystalline hafnia", "design": {"dopant": "Ba", "codopant": "V", "share": 50}, "added_cations_1e14_per_cm2": {"Ba": 3.63, "V": 3.63}, "method": "Learned potentials made this structure. NEP89 quenched the two films, and PET-MAD relaxed them, and then, with every mass set to 25 u, melted the middle of the stack at 5000 K, held it at 3200 K for 4.5 ps, cooled it to 1400 K in 9 ps and then to 100 K, and relaxed it. r²SCAN at 500 eV (PAW, Γ point, dipole correction) then relaxed it for up to 12 steps, towards 0.12 eV/Å. Atoms tagged 0 stayed where the potentials put them, and those tagged 2 moved as one body. The undoped stacks' and crystalline oxides' values were calculated beforehand in the DFT code, with the same PAW files. A threshold shift is the vacuum step of a blank, which is the same stack with a layer of HfO₂, less this stack's.", "check_against_measurements": "This method missed its check: for six elements, differences between mean shifts were 0.32 V off, where 0.25 was allowed and predicting no change gives 0.44. That supports a large change's direction, and not its size. The other quantities are unchecked. No measured shift was compared for Ba. No measured shift was compared for V.", "limits": "There is no silicon channel, gate metal or fixed charge, and the layer was put at the interface by hand. The potentials have no explicit long-range electrostatics. PET-MAD's energies favour large dipoles more than r²SCAN's do, so it probably exaggerates differences between layers. The slab's free faces can set its gap. The melt's height is fixed by an assumed volume for each oxide, which the added thickness mostly repeats.", "note": "This is one small glass. Its step scatters from glass to glass by 0.6 to 1.2 V, depending on the layer, so only the mean of many is a prediction. A state's shares are as the DFT code divides it among the atoms, and another division would give other shares.", "zero_of_the_shifts": "The blank only adds HfO₂ to HfO₂, which should shift nothing, yet its vacuum step lies 0.26 ± 0.05 V from that of the stack with no layer, for an unknown cause. So the zero of these shifts is unsure by about that much, and those from the blank were mostly more negative than the measured ones.", "threshold_shift_of_all_cells_V": {"mean": -0.621, "standard_error": 0.083, "cells": 127, "mean_from_the_stack_with_no_layer": -0.362}, "r2SCAN": {"vacuum_step_hafnia_less_silica_eV": -0.757, "slab_gap_eV": 1.423, "highest_filled_state_shares": {"O": 0.95, "Si": 0.04, "Hf": 0.0, "V": 0.0, "Ba": 0.01}, "lowest_empty_state_shares": {"O": 0.24, "Si": 0.0, "Hf": 0.03, "V": 0.73, "Ba": 0.0}, "threshold_shift_V": -0.039, "largest_force_left_eV_per_angstrom": 0.068, "dopants": {"Ba": {"effective_coordination_number": 5.32, "oxygen_bond_angstrom": 2.674, "share_of_its_oxygens_on_Si": 0.48, "share_of_its_oxygens_on_Hf": 0.38}, "V": {"effective_coordination_number": 4.38, "oxygen_bond_angstrom": 1.753, "share_of_its_oxygens_on_Si": 0.12, "share_of_its_oxygens_on_Hf": 0.59}}, "Si_O_Si_bridges": 45, "oxygens_on_one_Si": 6, "O_O_bonds": 0}, "structure_from_the_learned_potentials": {"cell_angstrom": [10.5, 10.5, 30.0], "elements": "O Si O O Si O O O Si O O O Si Si O O Si O O Si Si Si O O O O O O O Si Si O O Si O Si Si O Si O O O O O O O Si O O Si O Si O Si O Si O O O Si O O O Si O O Si Si O O O O O O Hf O O Hf O Hf O Hf O O Hf O O O O O O Hf O O Hf Hf O O Hf O Hf O O O O O O Hf Hf Hf O Hf O Hf Hf O Hf O O O O Hf O O O Hf Hf O O Hf O O O Hf O O Hf O O O Hf O O O V O O V O O Ba O V O O O O O Ba O Ba O O Ba O V", "tags": "1110100111100111100000000110110111001101000010001111101001101001000010112221222212112121221121211111221121111122211211221122122112221211122212211111111111111111111111", "positions_angstrom": [[9.355, 9.722, 10.603], [8.97, 8.844, 11.953], [5.993, 6.213, 9.334], [5.727, 4.44, 7.496], [2.657, 8.194, 11.026], [9.86, 3.636, 6.096], [4.069, 10.345, 7.834], [8.121, 7.789, 10.922], [1.767, 2.544, 13.506], [6.958, 3.988, 9.956], [5.683, 8.051, 13.006], [3.89, 1.062, 5.492], [5.192, 7.603, 6.28], [5.935, 1.524, 11.277], [0.945, 4.877, 10.32], [3.263, 5.668, 9.228], [1.671, 6.018, 9.405], [2.062, 2.992, 5.845], [9.553, 6.292, 6.254], [6.739, 4.906, 8.653], [4.602, 10.347, 6.289], [10.162, 10.208, 6.722], [0.714, 2.523, 8.032], [4.682, 3.587, 5.408], [3.867, 2.398, 7.751], [7.969, 9.453, 13.061], [2.293, 1.366, 12.506], [0.279, 1.008, 5.924], [9.006, 2.437, 9.314], [8.57, 8.704, 9.56], [3.622, 2.554, 6.131], [1.518, 7.446, 10.147], [5.151, 2.604, 12.113], [6.272, 9.495, 13.094], [6.201, 0.14, 6.457], [4.479, 6.776, 9.124], [0.972, 7.31, 13.22], [0.609, 1.344, 10.447], [4.22, 1.172, 8.776], [3.079, 1.321, 9.89], [7.399, 4.626, 5.52], [4.439, 8.884, 5.582], [8.222, 4.952, 7.967], [5.248, 6.187, 5.485], [5.587, 1.331, 9.64], [1.017, 6.368, 7.961], [5.783, 4.693, 5.903], [9.318, 7.638, 8.59], [0.353, 5.874, 12.717], [0.17, 4.589, 11.742], [2.262, 9.733, 11.057], [2.049, 0.825, 10.999], [1.03, 1.81, 14.824], [8.778, 4.847, 6.42], [5.832, 0.016, 11.906], [7.301, 9.563, 6.96], [8.658, 9.953, 6.181], [0.663, 3.331, 12.606], [2.421, 7.588, 12.51], [10.303, 7.266, 7.345], [7.554, 1.928, 11.39], [10.142, 0.188, 8.276], [4.367, 7.405, 7.65], [8.211, 3.112, 10.54], [7.586, 9.566, 8.562], [0.325, 8.695, 6.692], [10.347, 1.604, 9.043], [0.586, 2.57, 6.417], [9.11, 4.217, 11.366], [6.732, 8.081, 6.557], [10.302, 8.38, 12.756], [4.104, 7.84, 10.321], [8.675, 9.415, 22.578], [5.176, 6.692, 22.777], [1.677, 8.166, 24.163], [1.459, 0.455, 19.178], [3.418, 1.77, 24.586], [10.422, 0.33, 23.056], [5.169, 4.162, 22.58], [10.423, 5.578, 23.064], [8.578, 7.743, 18.848], [5.178, 8.165, 24.167], [6.924, 5.242, 20.851], [0.111, 2.708, 20.285], [6.924, 0.328, 23.064], [5.223, 7.676, 18.94], [6.922, 1.768, 24.592], [5.154, 2.428, 18.865], [10.426, 9.461, 24.53], [1.674, 6.691, 22.775], [6.856, 2.746, 20.611], [8.647, 3.83, 20.45], [1.672, 1.442, 22.771], [5.089, 10.392, 19.022], [8.67, 2.914, 24.168], [1.795, 9.223, 20.422], [8.65, 2.238, 19.064], [2.279, 8.369, 18.637], [6.801, 1.257, 19.096], [6.954, 7.974, 20.731], [1.67, 2.914, 24.164], [6.929, 9.461, 24.54], [3.16, 2.784, 20.262], [10.235, 0.158, 20.914], [3.425, 7.022, 24.586], [3.405, 0.072, 20.896], [3.412, 5.267, 20.917], [5.125, 3.875, 20.406], [1.636, 4.114, 20.527], [2.208, 8.119, 16.612], [10.422, 1.767, 24.588], [3.424, 5.579, 23.062], [8.675, 6.692, 22.776], [3.511, 1.193, 19.069], [3.52, 6.564, 19.083], [8.673, 1.445, 22.774], [10.275, 6.549, 19.08], [0.057, 8.082, 20.444], [3.428, 9.464, 24.538], [10.427, 7.019, 24.591], [8.974, 10.405, 18.811], [8.643, 9.086, 20.429], [5.181, 9.412, 22.582], [5.174, 1.441, 22.778], [1.027, 9.943, 16.327], [8.677, 8.165, 24.164], [6.923, 5.577, 23.065], [10.396, 5.259, 20.971], [1.258, 7.386, 14.797], [3.423, 0.328, 23.061], [6.913, 4.21, 24.541], [1.68, 9.413, 22.577], [6.554, 8.685, 16.675], [5.17, 2.916, 24.166], [1.603, 5.381, 18.976], [7.016, 0.032, 20.775], [5.19, 9.013, 20.49], [8.664, 4.164, 22.583], [6.927, 7.018, 24.592], [1.67, 4.163, 22.581], [6.9, 6.456, 19.08], [10.415, 4.21, 24.537], [3.419, 4.213, 24.538], [3.41, 7.966, 20.762], [10.188, 1.125, 19.343], [5.115, 5.19, 18.952], [7.139, 6.039, 17.112], [1.282, 1.112, 16.433], [6.295, 0.834, 16.998], [6.626, 4.444, 14.749], [1.185, 4.789, 16.039], [3.178, 6.486, 17.058], [7.8, 5.319, 15.66], [8.248, 6.578, 14.59], [9.168, 4.429, 16.021], [5.92, 10.273, 14.521], [8.769, 5.166, 19.001], [2.802, 3.519, 14.197], [5.107, 2.477, 14.635], [2.814, 1.581, 17.1], [6.554, 5.854, 12.544], [0.136, 1.771, 17.475], [0.363, 7.147, 17.28], [9.052, 8.581, 16.003], [3.902, 9.402, 16.377], [5.585, 9.9, 16.263]]}, "structure_after_r2SCAN": {"cell_angstrom": [10.5, 10.5, 30.0], "elements": "O Si O O Si O O O Si O O O Si Si O O Si O O Si Si Si O O O O O O O Si Si O O Si O Si Si O Si O O O O O O O Si O O Si O Si O Si O Si O O O Si O O O Si O O Si Si O O O O O O Hf O O Hf O Hf O Hf O O Hf O O O O O O Hf O O Hf Hf O O Hf O Hf O O O O O O Hf Hf Hf O Hf O Hf Hf O Hf O O O O Hf O O O Hf Hf O O Hf O O O Hf O O Hf O O O Hf O O O V O O V O O Ba O V O O O O O Ba O Ba O O Ba O V", "tags": "1110100111100111100000000110110111001101000010001111101001101001000010112221222212112121221121211111221121111122211211221122122112221211122212211111111111111111111111", "positions_angstrom": [[9.284, 9.726, 10.615], [8.865, 8.817, 11.932], [6.0, 6.217, 9.329], [5.727, 4.44, 7.496], [2.631, 8.164, 11.004], [9.86, 3.636, 6.096], [4.069, 10.345, 7.834], [8.063, 7.766, 10.874], [1.656, 2.457, 13.417], [6.919, 3.949, 9.928], [5.56, 7.954, 12.835], [3.89, 1.062, 5.492], [5.192, 7.603, 6.28], [5.909, 1.46, 11.227], [0.936, 4.781, 10.196], [3.284, 5.642, 9.212], [1.685, 5.965, 9.372], [2.062, 2.992, 5.845], [9.553, 6.292, 6.254], [6.739, 4.906, 8.653], [4.602, 10.347, 6.289], [10.162, 10.208, 6.722], [0.714, 2.523, 8.032], [4.682, 3.587, 5.408], [3.867, 2.398, 7.751], [7.838, 9.383, 13.039], [2.247, 1.263, 12.487], [0.279, 1.008, 5.924], [8.972, 2.392, 9.276], [8.553, 8.697, 9.549], [3.622, 2.554, 6.131], [1.508, 7.36, 10.16], [5.078, 2.489, 12.074], [6.137, 9.395, 12.956], [6.201, 0.14, 6.457], [4.479, 6.776, 9.124], [0.862, 7.262, 13.094], [0.601, 1.331, 10.436], [4.22, 1.172, 8.776], [3.09, 1.316, 9.898], [7.399, 4.626, 5.52], [4.439, 8.884, 5.582], [8.222, 4.952, 7.967], [5.248, 6.187, 5.485], [5.609, 1.339, 9.58], [1.017, 6.368, 7.961], [5.783, 4.693, 5.903], [9.318, 7.638, 8.59], [0.288, 5.852, 12.521], [0.138, 4.541, 11.603], [2.211, 9.692, 10.942], [2.036, 0.783, 10.961], [0.722, 1.749, 14.611], [8.778, 4.847, 6.42], [5.808, -0.09, 11.733], [7.301, 9.563, 6.96], [8.658, 9.953, 6.181], [0.657, 3.303, 12.464], [2.347, 7.62, 12.502], [10.303, 7.266, 7.345], [7.518, 1.891, 11.367], [10.142, 0.188, 8.276], [4.367, 7.405, 7.65], [8.168, 3.057, 10.497], [7.586, 9.566, 8.562], [0.325, 8.695, 6.692], [10.347, 1.604, 9.043], [0.586, 2.57, 6.417], [9.076, 4.175, 11.278], [6.732, 8.081, 6.557], [10.201, 8.351, 12.704], [4.082, 7.826, 10.31], [8.275, 9.173, 22.253], [4.775, 6.45, 22.452], [1.276, 7.924, 23.838], [1.074, 0.247, 18.862], [3.017, 1.528, 24.262], [10.022, 0.088, 22.732], [4.768, 3.921, 22.256], [10.022, 5.337, 22.739], [8.193, 7.532, 18.525], [4.777, 7.923, 23.843], [6.516, 5.016, 20.54], [-0.268, 2.484, 19.964], [6.523, 0.086, 22.739], [4.835, 7.46, 18.639], [6.521, 1.526, 24.267], [4.762, 2.198, 18.568], [10.025, 9.219, 24.205], [1.273, 6.45, 22.45], [6.468, 2.531, 20.301], [8.251, 3.627, 20.14], [1.272, 1.2, 22.446], [4.716, 10.159, 18.661], [8.269, 2.673, 23.843], [1.392, 9.03, 20.12], [8.267, 2.038, 18.765], [1.98, 8.235, 18.37], [6.431, 1.039, 18.813], [6.571, 7.749, 20.406], [1.27, 2.672, 23.839], [6.528, 9.22, 24.215], [2.754, 2.564, 19.933], [9.862, -0.076, 20.584], [3.025, 6.78, 24.262], [3.038, -0.154, 20.572], [3.017, 5.034, 20.597], [4.73, 3.649, 20.083], [1.249, 3.893, 20.207], [1.945, 8.004, 16.378], [10.022, 1.525, 24.263], [3.023, 5.337, 22.737], [8.274, 6.45, 22.451], [3.131, 0.963, 18.769], [3.145, 6.359, 18.817], [8.272, 1.203, 22.45], [9.885, 6.332, 18.772], [-0.325, 7.86, 20.115], [3.027, 9.222, 24.214], [10.026, 6.777, 24.266], [8.549, 10.202, 18.509], [8.256, 8.865, 20.104], [4.78, 9.17, 22.257], [4.773, 1.199, 22.453], [0.738, 9.8, 15.979], [8.276, 7.924, 23.84], [6.522, 5.335, 22.74], [10.002, 5.031, 20.643], [1.063, 7.203, 14.665], [3.022, 0.086, 22.736], [6.513, 3.968, 24.217], [1.279, 9.171, 22.252], [6.209, 8.496, 16.434], [4.769, 2.674, 23.842], [1.223, 5.165, 18.656], [6.602, -0.203, 20.475], [4.798, 8.796, 20.17], [8.264, 3.922, 22.259], [6.527, 6.776, 24.268], [1.27, 3.921, 22.256], [6.51, 6.242, 18.77], [10.015, 3.968, 24.213], [3.018, 3.971, 24.214], [3.018, 7.74, 20.489], [9.794, 0.939, 19.02], [4.73, 4.966, 18.629], [6.796, 5.857, 16.793], [0.931, 0.962, 16.173], [6.05, 0.682, 16.744], [6.581, 4.262, 14.44], [1.003, 4.689, 15.83], [2.87, 6.336, 16.791], [7.64, 5.187, 15.422], [8.104, 6.462, 14.374], [8.999, 4.338, 15.878], [5.65, 10.163, 14.338], [8.351, 4.959, 18.704], [2.676, 3.38, 14.182], [4.985, 2.386, 14.613], [2.449, 1.438, 16.825], [6.453, 5.754, 12.343], [-0.28, 1.538, 17.21], [0.048, 7.052, 17.061], [8.746, 8.484, 15.858], [3.582, 9.306, 16.128], [5.279, 9.746, 16.061]]}, "run_times": ["melt and quench of 2 cells with the learned potential PET-MAD, 64 runs (166 atoms): 2,913 to 5,235 s each on 4 vCPUs (AMD EPYC, Intel Xeon).", "r²SCAN relaxation, 128 runs (166 atoms): 122 to 1,188 s each on 16 vCPUs (AMD EPYC, Intel Xeon).", "HSE06 single point, 4 runs (166 atoms): 581 to 1,053 s each on 16 vCPUs (AMD EPYC)."]}